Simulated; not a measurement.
{"formula": "KH4C2PO6", "space_group": "P2_1", "property": "Raman spectrum", "method": {"name": "harmonic modes at Γ, from force constants, Born charges and Raman tensors by perturbation theory in r²SCAN, with Placzek's formula for a powder's areas at 532 nm and 300 K, off resonance", "program": "The DFT code, with our own scripts for the modes, their symmetries and their areas", "known_error": "In our tests on 40 insulators, half of 110 measured Raman lines were met within 1.4%, and nine in ten within 7%; the line of largest area was the one that is measured strongest in 8 of 10 crystals (whose spectra we took from memory), and no efficiency was set against a measured one."}, "notes": ["Strongest means of largest area. Widths aren't calculated, and a narrow line may stand taller.", "Only a few kinds of bond are examined in naming a mode's motion, so it may also stretch others.", "Polar modes are given at their transverse frequencies, with only the Raman area that is scattered within about 15 cm⁻¹ of those. Their longitudinal and oblique waves scatter at other frequencies, and are left out of the lines, the total and the shares.", "Stability away from Γ wasn't calculated.", "The remaining notes are on the crystal's structure and ground state.", "The gap in r²SCAN is typically 20 to 30% too narrow, by our tests."], "caution": "Some of these results are doubtful; see the notes after them.", "structure": {"cell": {"a": 7.89, "b": 4.591, "c": 8.589, "beta": 100.09}, "sites": [["K", "2a", 0.2136, 0, 0.0305], ["H", "2a", 0.0492, 0.3714, 0.7137], ["H", "2a", 0.2142, 0.2611, 0.4991], ["H", "2a", 0.3813, 0.3989, 0.4077], ["H", "2a", 0.4781, 0.1029, 0.792], ["C", "2a", 0.1343, 0.5863, 0.33], ["C", "2a", 0.2691, 0.4602, 0.4583], ["P", "2a", 0.3692, 0.5536, 0.7617], ["O", "2a", 0.0579, 0.8196, 0.3699], ["O", "2a", 0.1012, 0.4705, 0.199], ["O", "2a", 0.2129, 0.4367, 0.8205], ["O", "2a", 0.318, 0.6643, 0.583], ["O", "2a", 0.4549, 0.8095, 0.8524], ["O", "2a", 0.4941, 0.8078, 0.2454]], "relaxed_in": "r²SCAN", "starting_structure": "a measured one from the Crystallography Open Database"}, "values": {"lines_allowed_by_symmetry": 81, "strongest_line_cm-1": 2492, "strongest_line_percent_of_area": 11, "strongest_line_efficiency_1e-9_per_cm_per_sr": 30, "total_efficiency_1e-9_per_cm_per_sr": 280, "lines": [{"frequency_cm-1": 62, "symmetry": "A", "area_percent_of_strongest": 10, "kinetic_energy_and_motion": "O 47%, K 25%, P 21%"}, {"frequency_cm-1": 71, "symmetry": "B", "area_percent_of_strongest": 12, "kinetic_energy_and_motion": "O 43%, K 31%, P 17%; shifts C₂H₄PO₆ groups"}, {"frequency_cm-1": 77, "symmetry": "A", "area_percent_of_strongest": 22, "kinetic_energy_and_motion": "O 68%"}, {"frequency_cm-1": 89, "symmetry": "A", "area_percent_of_strongest": 4, "kinetic_energy_and_motion": "O 62%, K 20%; turns C₂H₄PO₆ groups"}, {"frequency_cm-1": 91, "symmetry": "B", "area_percent_of_strongest": 18, "kinetic_energy_and_motion": "O 69%, C 19%; turns C₂H₄PO₆ groups"}, {"frequency_cm-1": 96, "symmetry": "A", "area_percent_of_strongest": 3, "kinetic_energy_and_motion": "K 64%, O 27%"}, {"frequency_cm-1": 102, "symmetry": "B", "area_percent_of_strongest": 8, "kinetic_energy_and_motion": "K 45%, O 44%"}, {"frequency_cm-1": 111, "symmetry": "A", "area_percent_of_strongest": 31, "kinetic_energy_and_motion": "O 75%; turns C₂H₄PO₆ groups"}, {"frequency_cm-1": 116, "symmetry": "B", "area_percent_of_strongest": 8, "kinetic_energy_and_motion": "O 60%, K 31%"}, {"frequency_cm-1": 118, "symmetry": "A", "area_percent_of_strongest": 51, "kinetic_energy_and_motion": "O 89%; bends C₂H₄PO₆ groups"}, {"frequency_cm-1": 126, "symmetry": "B", "area_percent_of_strongest": 6, "kinetic_energy_and_motion": "K 52%, O 38%"}, {"frequency_cm-1": 132, "symmetry": "B", "area_percent_of_strongest": 5, "kinetic_energy_and_motion": "O 65%; turns C₂H₄PO₆ groups"}, {"frequency_cm-1": 132, "symmetry": "A", "area_percent_of_strongest": 6, "kinetic_energy_and_motion": "K 55%, O 34%"}, {"frequency_cm-1": 138, "symmetry": "B", "area_percent_of_strongest": 1, "kinetic_energy_and_motion": "O 66%, K 27%"}, {"frequency_cm-1": 151, "symmetry": "A", "area_percent_of_strongest": 3, "kinetic_energy_and_motion": "K 60%, O 25%"}, {"frequency_cm-1": 153, "symmetry": "A", "area_percent_of_strongest": 8, "kinetic_energy_and_motion": "O 71%"}, {"frequency_cm-1": 172, "symmetry": "B", "area_percent_of_strongest": 3, "kinetic_energy_and_motion": "O 70%, K 25%; bends C₂H₄PO₆ groups"}, {"frequency_cm-1": 175, "symmetry": "A", "area_percent_of_strongest": 6, "kinetic_energy_and_motion": "O 74%, K 21%"}, {"frequency_cm-1": 179, "symmetry": "B", "area_percent_of_strongest": 1, "kinetic_energy_and_motion": "O 64%, C 19%; bends C₂H₄PO₆ groups"}, {"frequency_cm-1": 191, "symmetry": "A", "area_percent_of_strongest": 1, "kinetic_energy_and_motion": "O 52%, C 21%; bends C₂H₄PO₆ groups"}, {"frequency_cm-1": 193, "symmetry": "B", "area_percent_of_strongest": "<1", "kinetic_energy_and_motion": "O 70%, K 19%"}, {"frequency_cm-1": 226, "symmetry": "B", "area_percent_of_strongest": 1, "kinetic_energy_and_motion": "O 44%, C 30%, H 25%; bends C₂H₄PO₆ groups"}, {"frequency_cm-1": 232, "symmetry": "A", "area_percent_of_strongest": 4, "kinetic_energy_and_motion": "O 45%, C 28%, H 22%; bends C₂H₄PO₆ groups"}, {"frequency_cm-1": 285, "symmetry": "B", "area_percent_of_strongest": 2, "kinetic_energy_and_motion": "O 71%; bends C₂H₄PO₆ groups"}, {"frequency_cm-1": 289, "symmetry": "A", "area_percent_of_strongest": 5, "kinetic_energy_and_motion": "O 77%; bends C₂H₄PO₆ groups"}, {"frequency_cm-1": 368, "symmetry": "A", "area_percent_of_strongest": 17, "kinetic_energy_and_motion": "O 86%; bends C₂H₄PO₆ groups"}, {"frequency_cm-1": 369, "symmetry": "B", "area_percent_of_strongest": 4, "kinetic_energy_and_motion": "O 81%; bends C₂H₄PO₆ groups"}, {"frequency_cm-1": 378, "symmetry": "A", "area_percent_of_strongest": 20, "kinetic_energy_and_motion": "O 89%; bends C₂H₄PO₆ groups"}, {"frequency_cm-1": 411, "symmetry": "B", "area_percent_of_strongest": 2, "kinetic_energy_and_motion": "O 88%; bends C₂H₄PO₆ groups"}, {"frequency_cm-1": 449, "symmetry": "B", "area_percent_of_strongest": 3, "kinetic_energy_and_motion": "O 86%; bends C₂H₄PO₆ groups"}, {"frequency_cm-1": 458, "symmetry": "A", "area_percent_of_strongest": 6, "kinetic_energy_and_motion": "O 84%; bends C₂H₄PO₆ groups"}, {"frequency_cm-1": 496, "symmetry": "B", "area_percent_of_strongest": 3, "kinetic_energy_and_motion": "O 68%, P 24%; bends C₂H₄PO₆ groups"}, {"frequency_cm-1": 503, "symmetry": "A", "area_percent_of_strongest": 6, "kinetic_energy_and_motion": "O 68%, P 21%; bends C₂H₄PO₆ groups"}, {"frequency_cm-1": 524, "symmetry": "A", "area_percent_of_strongest": 10, "kinetic_energy_and_motion": "O 60%, P 19%; bends C₂H₄PO₆ groups"}, {"frequency_cm-1": 534, "symmetry": "B", "area_percent_of_strongest": "<1", "kinetic_energy_and_motion": "O 59%, P 15%; bends C₂H₄PO₆ groups"}, {"frequency_cm-1": 548, "symmetry": "B", "area_percent_of_strongest": "<1", "kinetic_energy_and_motion": "O 66%, P 23%; bends C₂H₄PO₆ groups"}, {"frequency_cm-1": 578, "symmetry": "A", "area_percent_of_strongest": 4, "kinetic_energy_and_motion": "O 74%, P 22%; bends C₂H₄PO₆ groups"}, {"frequency_cm-1": 590, "symmetry": "A", "area_percent_of_strongest": 2, "kinetic_energy_and_motion": "C 43%, O 31%, H 24%; bends C₂H₄PO₆ groups"}, {"frequency_cm-1": 591, "symmetry": "B", "area_percent_of_strongest": 3, "kinetic_energy_and_motion": "C 42%, O 34%, H 21%; bends C₂H₄PO₆ groups"}, {"frequency_cm-1": 680, "symmetry": "A", "area_percent_of_strongest": 12, "kinetic_energy_and_motion": "O 49%, C 34%; bends C₂H₄PO₆ groups"}, {"frequency_cm-1": 689, "symmetry": "B", "area_percent_of_strongest": 6, "kinetic_energy_and_motion": "O 51%, C 31%; bends C₂H₄PO₆ groups"}, {"frequency_cm-1": 851, "symmetry": "B", "area_percent_of_strongest": 5, "kinetic_energy_and_motion": "O 61%, C 18%, P 16%; stretches P–O"}, {"frequency_cm-1": 857, "symmetry": "A", "area_percent_of_strongest": 36, "kinetic_energy_and_motion": "O 57%, C 19%, P 17%; stretches P–O"}, {"frequency_cm-1": 910, "symmetry": "A", "area_percent_of_strongest": 30, "kinetic_energy_and_motion": "O 46%, C 39%; stretches C–C"}, {"frequency_cm-1": 911, "symmetry": "B", "area_percent_of_strongest": 5, "kinetic_energy_and_motion": "O 48%, C 37%; stretches C–C"}, {"frequency_cm-1": 947, "symmetry": "A", "area_percent_of_strongest": 34, "kinetic_energy_and_motion": "O 64%, P 18%, H 15%; stretches P–O"}, {"frequency_cm-1": 959, "symmetry": "B", "area_percent_of_strongest": "<1", "kinetic_energy_and_motion": "O 56%, H 23%, P 19%; stretches P–O"}, {"frequency_cm-1": 993, "symmetry": "A", "area_percent_of_strongest": 4, "kinetic_energy_and_motion": "H 68%, O 17%; bends C₂H₄PO₆ groups"}, {"frequency_cm-1": 997, "symmetry": "B", "area_percent_of_strongest": 2, "kinetic_energy_and_motion": "H 74%, O 17%; bends C₂H₄PO₆ groups"}, {"frequency_cm-1": 1012, "symmetry": "B", "area_percent_of_strongest": 1, "kinetic_energy_and_motion": "C 55%, H 36%; bends C₂H₄PO₆ groups"}, {"frequency_cm-1": 1016, "symmetry": "A", "area_percent_of_strongest": "<1", "kinetic_energy_and_motion": "C 52%, H 34%; bends C₂H₄PO₆ groups"}, {"frequency_cm-1": 1043, "symmetry": "B", "area_percent_of_strongest": 10, "kinetic_energy_and_motion": "O 66%, P 30%; stretches P–O symmetrically"}, {"frequency_cm-1": 1050, "symmetry": "A", "area_percent_of_strongest": 38, "kinetic_energy_and_motion": "O 56%, P 26%, H 15%; stretches P–O symmetrically"}, {"frequency_cm-1": 1080, "symmetry": "A", "area_percent_of_strongest": 9, "kinetic_energy_and_motion": "O 41%, H 32%, C 24%"}, {"frequency_cm-1": 1093, "symmetry": "B", "area_percent_of_strongest": 2, "kinetic_energy_and_motion": "O 39%, H 32%, C 25%"}, {"frequency_cm-1": 1107, "symmetry": "B", "area_percent_of_strongest": 3, "kinetic_energy_and_motion": "H 54%, O 27%, C 16%; bends C₂H₄PO₆ groups"}, {"frequency_cm-1": 1107, "symmetry": "A", "area_percent_of_strongest": 2, "kinetic_energy_and_motion": "H 62%, O 22%; bends C₂H₄PO₆ groups"}, {"frequency_cm-1": 1144, "symmetry": "B", "area_percent_of_strongest": 1, "kinetic_energy_and_motion": "O 42%, P 34%, H 23%; stretches P–O antisymmetrically"}, {"frequency_cm-1": 1151, "symmetry": "A", "area_percent_of_strongest": 4, "kinetic_energy_and_motion": "O 48%, P 38%; stretches P–O antisymmetrically"}, {"frequency_cm-1": 1264, "symmetry": "A", "area_percent_of_strongest": 2, "kinetic_energy_and_motion": "H 86%; bends C₂H₄PO₆ groups"}, {"frequency_cm-1": 1268, "symmetry": "B", "area_percent_of_strongest": "<1", "kinetic_energy_and_motion": "H 88%; bends C₂H₄PO₆ groups"}, {"frequency_cm-1": 1282, "symmetry": "B", "area_percent_of_strongest": 3, "kinetic_energy_and_motion": "H 81%; bends C₂H₄PO₆ groups"}, {"frequency_cm-1": 1283, "symmetry": "A", "area_percent_of_strongest": 7, "kinetic_energy_and_motion": "H 86%; bends C₂H₄PO₆ groups"}, {"frequency_cm-1": 1335, "symmetry": "A", "area_percent_of_strongest": 11, "kinetic_energy_and_motion": "H 40%, O 29%, C 28%"}, {"frequency_cm-1": 1343, "symmetry": "B", "area_percent_of_strongest": 5, "kinetic_energy_and_motion": "H 39%, C 32%, O 28%"}, {"frequency_cm-1": 1379, "symmetry": "B", "area_percent_of_strongest": 1, "kinetic_energy_and_motion": "H 74%, C 24%; bends C₂H₄PO₆ groups"}, {"frequency_cm-1": 1380, "symmetry": "A", "area_percent_of_strongest": 1, "kinetic_energy_and_motion": "H 72%, C 24%; bends C₂H₄PO₆ groups"}, {"frequency_cm-1": 1457, "symmetry": "A", "area_percent_of_strongest": 11, "kinetic_energy_and_motion": "H 92%; bends C₂H₄PO₆ groups"}, {"frequency_cm-1": 1463, "symmetry": "B", "area_percent_of_strongest": 6, "kinetic_energy_and_motion": "H 91%; bends C₂H₄PO₆ groups"}, {"frequency_cm-1": 1498, "symmetry": "A", "area_percent_of_strongest": 1, "kinetic_energy_and_motion": "H 58%, C 34%; bends C₂H₄PO₆ groups"}, {"frequency_cm-1": 1502, "symmetry": "B", "area_percent_of_strongest": "<1", "kinetic_energy_and_motion": "H 61%, C 32%; bends C₂H₄PO₆ groups"}, {"frequency_cm-1": 1666, "symmetry": "B", "area_percent_of_strongest": 5, "kinetic_energy_and_motion": "C 64%, O 30%; stretches C–O"}, {"frequency_cm-1": 1682, "symmetry": "A", "area_percent_of_strongest": 27, "kinetic_energy_and_motion": "C 63%, O 30%; stretches C–O"}, {"frequency_cm-1": 2454, "symmetry": "A", "area_percent_of_strongest": 39, "kinetic_energy_and_motion": "H 91%; stretches O–H"}, {"frequency_cm-1": 2459, "symmetry": "B", "area_percent_of_strongest": 18, "kinetic_energy_and_motion": "H 91%; stretches O–H"}, {"frequency_cm-1": 2486, "symmetry": "B", "area_percent_of_strongest": 20, "kinetic_energy_and_motion": "H 91%; stretches O–H"}, {"frequency_cm-1": 2492, "symmetry": "A", "area_percent_of_strongest": 100, "kinetic_energy_and_motion": "H 91%; stretches O–H"}, {"frequency_cm-1": 3038, "symmetry": "A", "area_percent_of_strongest": 89, "kinetic_energy_and_motion": "H 94%; stretches C–H"}, {"frequency_cm-1": 3039, "symmetry": "B", "area_percent_of_strongest": 3, "kinetic_energy_and_motion": "H 94%; stretches C–H"}, {"frequency_cm-1": 3112, "symmetry": "A", "area_percent_of_strongest": 44, "kinetic_energy_and_motion": "H 91%; stretches C–H antisymmetrically"}, {"frequency_cm-1": 3113, "symmetry": "B", "area_percent_of_strongest": 18, "kinetic_energy_and_motion": "H 91%; stretches C–H antisymmetrically"}], "optical_modes_by_where_symmetry_allows_them": {"Raman and infrared": "41A + 40B"}, "mean_electronic_permittivity": 2.31}, "ground_state": {"method": "r²SCAN", "program": "dft", "energy_above_hull_meV_per_atom": 101, "magnetic_order": "none"}, "notes_on_the_results": {"notes": ["The line at 3038 cm⁻¹ is 89% as strong as the strongest, so a small error could make them change places.", "In the vibration at 2492 cm⁻¹, with the largest move of an atom taken as 0.1 Å, the first-order changes of length include +0.06 to +0.11 Å for O–H (1.03 to 1.04 Å long).", "For the three strongest lines, the sites with at least 15% of the kinetic energy are: H1 (71%) and H4 (20%) in the A line at 2492 cm⁻¹; H2 (83%) in the A line at 3038 cm⁻¹; O2 (38%) and O1 (37%) in the A line at 118 cm⁻¹. An element's sites are numbered in the structure's order."]}, "run_times": {"this_property": ["r²SCAN DFPT Γ-point phonons, permittivity and Born charges with their ground state (28 atoms, 32 k-points, further k-points of its own for the field's response): 52 s on 16 vCPUs (AMD EPYC).", "r²SCAN DFPT Raman tensors and χ⁽²⁾ with their ground state (28 atoms, 16 k-points, 36-point k-mesh for the density and further k-points of its own for the field's response): 30 s on 16 vCPUs (AMD EPYC).", "Together these used 22 vCPU-minutes."]}}